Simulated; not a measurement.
{"formula": "NiAl2O4", "space_group": "Imma", "property": "pair of antisites", "of": {"defect": "Al and Ni on each other's sites", "charge": 0}, "method": {"name": "r²SCAN+U (U = 2.4 eV on Ni) supercell, relaxed in a fixed cell", "program": "dft", "known_error": "It wasn't checked against measurement; in seven tests a larger cell changed it by up to 0.34 eV, and may change it by more where the two atoms aren't neighbours or leave their sites."}, "notes": ["Only the neutral defect was calculated, though in a crystal with a gap a charged one may cost less.", "An element's sites are numbered in the order in which the structure lists them.", "The remaining notes are on the crystal's structure and ground state.", "In our tests on oxides of divalent Mn or Ni, the gap in r²SCAN with a U was mostly too narrow, by up to 1.8 eV.", "r²SCAN+U can choose the wrong magnetic order, or give one to a crystal that really has none."], "caution": "The crystal's structure or ground state is in some doubt; see the notes after the results.", "values": {"energy_to_exchange_two_nearby_atoms_eV": null}, "structure": {"cell": {"a": 5.693, "b": 5.859, "c": 7.938}, "sites": [["Ni", "4e", 0, 0.25, 0.634], ["Al", "4a", 0, 0, 0], ["Al", "4c", 0.25, 0.25, 0.25], ["O", "8h", 0, 0.0357, 0.2382], ["O", "8i", 0.2213, 0.25, 0.0096]], "relaxed_in": "r²SCAN+U (U = 2.4 eV on Ni)", "starting_structure": "a calculated one from the Materials Project"}, "ground_state": {"method": "r²SCAN+U", "program": "dft", "energy_above_hull_meV_per_atom": 61, "magnetic_order": "antiferromagnetic"}, "notes_on_the_results": {"notes": ["Its energy isn't settled. It changes how the orbitals are filled over 5.0 Å away, so the supercell has left the crystal's state. In a supercell of 112 atoms that repeats every 11.4 Å, the calculation gave −0.30 eV for the exchange of Al1–Ni (3.37 Å). A lone swap's energy in this crystal may be very different, so nothing here counts as a value. A learned potential (PET-OMat) gave DFT its first guess.", "The remaining notes are on the crystal's structure and ground state.", "The crystal's relaxation began in space group Fd-3m with 14 atoms in the primitive cell, and didn't keep that symmetry.", "The crystal lies 61 meV per atom above another structure of this formula, one from OQMD in space group P4_122."]}, "run_times": {"this_property": ["The learned potential PET-OMat, relaxations of a supercell with an antisite pair (112 atoms, 4 defect positions): 47 s on 16 vCPUs (Intel Xeon).", "r²SCAN+U relaxation in a fixed cell, 5 runs (112 atoms, 8 k-points, spin-polarised): from 3.3 min (7 steps) to 9.3 min (11 steps) on 16 vCPUs (AMD EPYC), summing to 27 min.", "r²SCAN+U single point, 7 runs (112 atoms, spin-polarised): from 85 s to 3.9 min (both of those: 16 k-points) on 16 vCPUs (AMD EPYC), summing to 16 min.", "r²SCAN+U single point, 2 runs (28 atoms, spin-polarised): 13 s (64 k-points) and 16 s (32 k-points) on 4 vCPUs.", "Together these used 12 vCPU-hours.", "Its runs, timed or not, include those on the perfect crystal."]}}